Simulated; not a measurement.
{"formula": "K2Li4BiSb", "space_group": "Pmm2", "property": "Mössbauer parameters", "of": {"nucleus": "121Sb"}, "method": {"name": "r²SCAN+rVV10", "program": "dft", "known_error": "In our tests its isomer shifts missed 16 measured ones by 0.5 mm/s on average, and its quadrupole couplings missed 83 measured ones of various elements, three of them Sb's, by 10% in the median."}, "notes": ["The parameters are for atoms at rest. Velocities are for the γ ray of 37.13 keV. The coupling is eQVzz, for the ground level's tabulated quadrupole moment Q of −543 mb (Stone, IAEA, INDC(NDS)-0833, 2021).", "The isomer shift is against InSb, from the density at the nucleus by a straight line that is fitted to the measured shifts of 16 sites. In our tests that line put InSb itself at +0.47 mm/s, and not at zero. How well it ranks similar crystals hasn't been tested.", "Spin–orbit coupling is left out, which can move the gradients at and beside Bi and Sb. In our tests it moved some heavy elements' by next to nothing, and Bi's in Bi₂Se₃ by over half.", "The remaining notes are on the crystal's structure and ground state.", "Without spin–orbit coupling, the gap in r²SCAN+rVV10 of a compound of Pb, Bi or Po can be far wider than the real one, as it is in PbTe and Bi₂Te₃.", "With spin–orbit coupling a gap in r²SCAN+rVV10 is usually too narrow, so it needn't be nearer the real one than the gap without."], "values": {"sites": {"Sb": {"isomer_shift_mm_per_s": 1.65, "quadrupole_coupling_mm_per_s": -3.0, "Vzz_1e21_V_per_m2": 6.84, "asymmetry": 0.32, "Vzz_axis": "along c"}}}, "structure": {"cell": {"a": 4.803, "b": 7.114, "c": 6.492}, "sites": [["K", "1a", 0, 0, 0], ["K", "1d", 0.5, 0.5, 0.2232], ["Li", "2g", 0, 0.1961, 0.5026], ["Li", "2h", 0.5, 0.298, 0.7111], ["Bi", "1b", 0, 0.5, 0.7911], ["Sb", "1c", 0.5, 0, 0.4322]], "relaxed_in": "r²SCAN+rVV10", "starting_structure": "a calculated one from the Open Quantum Materials Database"}, "ground_state": {"method": "r²SCAN+rVV10", "program": "dft", "energy_above_hull_meV_per_atom": 1, "magnetic_order": "none"}, "notes_on_the_results": {"notes": ["By Löwdin's projections, Sb's valence shell holds 1.68 s and 4.87 p electrons, of which the p orbital along the axis of Vzz holds 1.61 electrons, and the two across it 1.63 each on average. These counts move charge from anions to cations, so they compare only between sites with like neighbours, and to about 0.03 electron. In our tests an imbalance of under 0.2 electron followed the gradient poorly. In a few test crystals an s electron was worth about −19 mm/s of shift, and a p electron +1."]}, "run_times": {"this_property": ["r²SCAN+rVV10 single point with electric field gradients (8 atoms, 200 k-points): 28 s on 4 vCPUs (Intel Xeon).", "r²SCAN+rVV10 single point (8 atoms, 200 k-points): 35 s on 4 vCPUs (Intel Xeon).", "Together these used 4.2 vCPU-minutes."]}}